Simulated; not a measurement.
{"formula": "Ti6WIn", "space_group": "R-3m", "property": "electric field gradients and quadrupole couplings", "method": {"name": "r²SCAN", "program": "dft", "known_error": "In our tests on 74 crystals, none a known magnet or with a U, 83 quadrupole couplings lay typically 10% from the measured ones, but small ones can be far off, and in four salts with nearly degenerate d orbitals Fe's Mössbauer splittings were mostly 1.6 to 3 times too large."}, "notes": ["The gradients are for atoms at rest. Vzz is the tensor's principal value of largest size. A coupling is the size of eQVzz/h, for the isotope's tabulated quadrupole moment Q (Stone, IAEA, INDC(NDS)-0833, 2021). A site's number counts its element's sites in the structure's order.", "Spin–orbit coupling is left out, which can move the gradients at and beside W and In. In our tests it moved some heavy elements' by next to nothing, and Bi's in Bi₂Se₃ by over half.", "We haven't compared a gradient at W with measurement, so the known error doesn't cover it.", "The gradients are those of the magnetic state, whose order, uneven filling of the orbitals or slight distortion can give a site a gradient or an asymmetry that the structure's symmetry forbids. Where it makes a site's atoms differ, the largest is given. An NQR line leaves out the hyperfine field of that order, which would split it.", "The remaining notes are on the crystal's structure and ground state.", "r²SCAN can give a metal moments that are too large, or that the real one lacks, and can choose the wrong order."], "caution": "Some of these results are doubtful; see the notes after them.", "structure": {"cell": {"a": 4.651, "c": 22.636}, "sites": [["Ti", "6c", 0, 0, 0.1165], ["Ti", "6c", 0, 0, 0.2485], ["Ti", "6c", 0, 0, 0.3674], ["W", "3a", 0, 0, 0], ["In", "3b", 0, 0, 0.5]], "relaxed_in": "r²SCAN", "starting_structure": "a calculated one from the Alexandria database"}, "values": {"sites": {"Ti1": {"Vzz_1e21_V_per_m2": -1.56, "asymmetry": 0.0, "isotope": "49Ti", "quadrupole_coupling_size_MHz": 9.34, "highest_NQR_line_MHz": 2.0}, "Ti2": {"Vzz_1e21_V_per_m2": 0.18, "asymmetry": 0.0, "isotope": "49Ti", "quadrupole_coupling_size_MHz": 1.06, "highest_NQR_line_MHz": 0.227}, "Ti3": {"Vzz_1e21_V_per_m2": 3.67, "asymmetry": 0.0, "isotope": "49Ti", "quadrupole_coupling_size_MHz": 21.9, "highest_NQR_line_MHz": 4.7}, "W": {"Vzz_1e21_V_per_m2": 15.0, "asymmetry": 0.0}, "In": {"Vzz_1e21_V_per_m2": 0.5, "asymmetry": 0.0, "Vzz_axis": "along c (towards a neighbouring Ti)", "isotope": "115In", "quadrupole_coupling_size_MHz": 9.43, "highest_NQR_line_MHz": 1.57}}}, "ground_state": {"method": "r²SCAN", "program": "dft", "energy_above_hull_meV_per_atom": 14, "magnetic_order": "antiferromagnetic"}, "notes_on_the_results": {"notes": ["By Löwdin's projections, In's p orbital along the axis of Vzz holds 1.04 electrons, and the two across it 1.05 each on average. These counts move charge from anions to cations, so they compare only between sites with like neighbours, and to about 0.03 electron. In our tests an imbalance of under 0.2 electron followed the gradient poorly.", "At Ti1, Ti2, Ti3 and W, a coarser mesh of k-points may change the gradient by up to a quarter, or by 0.04 × 10²¹ V/m² where it is small."]}, "run_times": {"this_property": ["r²SCAN single point with electric field gradients, 2 runs (16 atoms, spin-polarised): 27 s (392 k-points) and 56 s (784 k-points) on 16 vCPUs.", "r²SCAN single point (16 atoms, 392 k-points, spin-polarised): 23 s on 16 vCPUs (AMD EPYC).", "Together these used 28 vCPU-minutes."]}}